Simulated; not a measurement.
{"formula": "La2MoO6", "space_group": "I4_1/acd", "property": "point defect", "of": {"defect": "interstitial Mo"}, "method": {"name": "r²SCAN supercell at one k-point, searched from several starting structures in PBEsol, corrected for its size, and set against HSE06's band edges", "program": "VASP 6.6.1, with our DFT code for the band edges and the permittivity, and pydefect 0.10.1 for the correction", "known_error": "This sort of defect wasn't checked systematically, but donors' levels deeper than 0.1 eV were 0.4 eV from measured ones on average, and anion vacancies' 0.6 eV; formation energies were 0.5 eV off for Schottky and Frenkel pairs, nearly all in halides, and a like calculation of neutral oxygen vacancies was 0.8 eV off."}, "notes": ["Charges from +6 to −2 were calculated, in a supercell of 144 atoms whose images lie 11.6 Å apart. There, at one mean-value k-point, away from Γ, VASP relaxed 23 defect structures with PBEsol, and then, with r²SCAN, the best at each charge that the defect held. A relaxation stops, often at its first step in the second functional, once it is predicted to gain under 4 meV more in the first or 8 meV in the second, and that gain is counted. One that runs out of steps may have up to 50 meV left. The size correction (after Kumagai and Oba) uses a static permittivity of 13.6 to 15.5 by axis.", "The remaining notes are on the crystal's structure and ground state.", "In a wide-gap oxide of Ti, V, Nb, Ta, Mo or W, the gap in r²SCAN is typically 0 to 15% below the measured edge of absorption, by our tests."], "caution": "Some of these results are doubtful; see the notes after them.", "values": {"host_band_gap_eV": 4.0, "stable_charges": null, "transition_levels": [{"charges": "+6/+4", "above_valence_band_eV": 1.84, "below_conduction_band_eV": 2.16}, {"charges": "+4/+3", "above_valence_band_eV": 2.17, "below_conduction_band_eV": 1.83}, {"charges": "+3/+2", "above_valence_band_eV": null, "below_conduction_band_eV": null}, {"charges": "+2/+1", "above_valence_band_eV": null, "below_conduction_band_eV": null}, {"charges": "+1/0", "above_valence_band_eV": 2.97, "below_conduction_band_eV": 1.03}, {"charges": "0/-1", "above_valence_band_eV": 3.57, "below_conduction_band_eV": 0.43}], "formation_energy_with_fermi_level_at_valence_band_top_eV": {"+6": -10.63, "+5": -8.79, "+4": -6.95, "+3": -4.78, "+2": null, "+1": 0.14, "0": 3.11, "-1": 6.67}, "formation_energy_with_fermi_level_in_mid_gap_eV": null, "growth_for_these_energies": {"favours_the_defect": "most", "chemical_potentials_from_elements_at_0_K_eV": {"Mo": -0.51}, "in_equilibrium_with": ["solid La₄Mo₂O₁₁ from the Materials Project", "solid LaMo₅O₈ from the Materials Project"]}, "opposite_growth": {"chemical_potentials_from_elements_at_0_K_eV": {"Mo": -6.9}, "in_equilibrium_with": ["O₂ gas at 1000 K and 1 bar", "solid La₂O₃ from the Materials Project"], "adds_to_formation_energy_eV": 6.39}, "unpaired_electrons": {"+6": 0, "+4": 2, "+3": 1, "+2": 0, "+1": 1, "0": 0, "-1": 1}, "capture_of_a_carrier": {"charge_before": 6, "captures": "electron", "zero_phonon_line_eV": 2.16, "relaxation_energy_eV": 0.67, "mean_phonon_energy_meV": 59, "huang_rhys_factor": 11.2, "classical_barrier_to_nonradiative_capture_eV": 0.83, "emission_peak_if_radiative_eV": 1.49, "emission_width_at_300_K_eV": 0.52}}, "structure": {"origin_choice": 2, "cell": {"a": 5.8, "c": 32.116}, "sites": [["La", "16d", 0, 0.25, 0.0385], ["Mo", "8a", 0, 0.25, 0.375], ["O", "16e", 0.2439, 0, 0.25], ["O", "32g", 0.1667, 0.0816, 0.8398]], "relaxed_in": "r²SCAN", "starting_structure": "a calculated one from the Materials Project"}, "ground_state": {"method": "r²SCAN", "program": "our DFT code", "energy_above_hull_meV_per_atom": 0, "magnetic_order": "none"}, "notes_on_the_results": {"notes": ["Aligned by the mean electrostatic potential, HSE06's valence-band top lies 0.62 eV below r²SCAN's, and its conduction-band bottom 0.33 eV above r²SCAN's, whose gap is 3.05 eV with the supercell's settings. Unless it is said below, a deep level stays put while those edges move, so its depth changes by that edge's shift.", "The level (+6/+4) takes more than one electron at once, but there the charge +5 lies 0.00 eV higher, so near that a negative U isn't shown.", "At a charge of +4, with two unpaired electrons and 68% of the atoms' spin on one Mo, it has 6 O at 1.93 to 2.08 Å. At a charge of +3, with one unpaired electron and 78% of the atoms' spin on two Mo, it has 6 O at 1.97 to 2.13 Å. At a charge of +6, it has 5 O at 1.76 to 1.98 Å, and one La atom has moved 2.1 Å away from it. At a charge of +1, with one unpaired electron and 72% of the atoms' spin on one Mo, it has 6 O at 2.02 to 2.23 Å. At a charge of 0, it has 6 O at 2.04 to 2.15 Å, and 2 O atoms have moved 1.0 Å towards it.", "From its element at 0 K, whatever else that would form, it costs 0.51 eV less.", "At a charge of +6 the defect can capture an electron from the conduction-band bottom, which frees 2.16 eV. The atoms then move, by 3.2 amu^½ Å in mass-weighted distance, and give 0.67 eV to phonons, so the emission peaks at 1.49 eV. Of that relaxation, 0.24 eV is the correction for the cell's size, mostly for the ions' polarisation beyond it. The motion and its forces are only those within the cell. By the forces that set off that motion, the phonons' mean energy is 59 meV, and so the Huang–Rhys factor is 11. That makes the band 0.47 eV wide at half its height in the cold, and 0.52 eV at 300 K. The two states' parabolas cross 0.83 eV up, which is the classical barrier to capture without light. Any error in HSE06's gap passes into these energies. This capture is at the level (+6/+5), 1.84 eV above the valence-band top and 2.16 eV below the conduction-band bottom. That isn't among the levels above, since the state at a charge of +5 misses being stable by 0.00 eV where it comes nearest. In that state, with one unpaired electron and 73% of the atoms' spin on one Mo, it has 5 O at 1.76 to 2.04 Å, and one La atom has moved 2.0 Å away from it. Stiff modes rule the phonons' mean energy, so the Huang–Rhys factor is a lower bound. The electron is taken from its band's edge, though by this method it first traps itself in this crystal, by 0.80 eV, which would lower the zero-phonon line by as much. In our tests in GaN, this method's emission peaks were 0.15 to 0.9 eV too low.", "Where Mo has a partly filled d or f shell, its levels are less sure, since r²SCAN misplaces such a shell. At a charge of +6 the correction for the cell's size is 3.6 eV. It takes the charge as a point, and hasn't been tested here at so high a charge, so what rests on that state is less sure than usual.", "The closed shell at a charge of +2 came out unstable beside a stable open one, from whose structure it wasn't started. So a lower form or spin of it may have been missed, and its energy and levels aren't settled. That charge may be the lowest in mid-gap, so the energy there isn't settled.", "These numbers aren't settled, and are only for information. The charges that came out stable are +6, +4, +3, +1, 0 and −1. With the Fermi level at the valence-band top, the formation energy came out at −2.08 eV at a charge of +2. Counted from the valence-band top, the runs put the level (+3/+1) at 2.46 eV. In mid-gap the formation energy came out at 1.05 eV.", "O₂ is taken as no richer than at 1000 K and 1 bar, and all else is at 0 K. With the Fermi level less than 1.77 eV above the valence-band top its energy is below zero, so it would form until it had pushed the Fermi level back.", "The size correction reaches 3.6 eV, so the energy at a charge of +6, +5 and +4 is less sure. By this method, the last electron at a charge of −1 is bound hardly more deeply, if at all, than one that traps itself in the perfect crystal, which gains 0.80 eV with its self-interaction avoided. So it may belong or pass to the host, and that charge may not be stable. Its structure at a charge of +2 and −1 isn't described here, and may differ by bonds that are broken or made. Each charge's spin was chosen at a k-point that splits degenerate levels, and in PBEsol unless another came close there, so a higher one may be the true one. Only its likeliest places were calculated, so a lower one may have been missed. At a charge of +6 it has pushed one La so far that it may have taken that atom's site, and left that atom as the interstitial. The two may then cost less apart. Only the nearest neighbours are listed, so longer bonds may be left out. In such a compound of Mo, HSE06's gap may be too wide as well as too narrow, and the levels' depths err with it. The edges' error also passes into the formation energies of charged states, and of those with a shallow or localised carrier."]}, "run_times": {"this_property": ["Our DFT code, r²SCAN single point (36 atoms, 25 k-points): 23 s on 4 vCPUs (AMD EPYC).", "Our DFT code, HSE06 single point with band energies (36 atoms, 25 k-points, bands at 3 k-points): 5.9 min on 16 vCPUs (AMD EPYC).", "Our DFT code, r²SCAN single point with band energies (36 atoms, 49 k-points, bands at 4 k-points): 15 s on 16 vCPUs (AMD EPYC).", "Our DFT code, r²SCAN DFPT Γ-point phonons, permittivity and Born charges with their ground state (36 atoms, 25 k-points, further k-points of its own for the field's response): 2.3 min on 16 vCPUs (AMD EPYC).", "pydefect, finite-size charge corrections, 31 runs: 2 to 4 s each on 4 vCPUs, summing to 85 s.", "Its runs, timed or not, include those on the perfect crystal, and any on an element, but not those behind its hull of competing phases."]}}